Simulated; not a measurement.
{"material": "amorphous Sc₀.₈Al₀.₂O₁.₅ on GaN", "family": "amorphous insulators on GaN and silicon carbide", "design": {"channel": "GaN", "host": "Sc", "guest": "Al", "share": 0.2, "nitrogen": 0}, "what": "one periodic stack of amorphous Sc₀.₈Al₀.₂O₁.₅ and GaN(0001), with two interfaces", "formula": "Al9Ga120Sc37H18N120O78", "method": "Quenched from the melt with the learned potential PET-MAD, and partly relaxed in r²SCAN with the channel's inner planes held. The barriers use this stack's line-up, HSE06 edges for the channel, and dielectric-dependent PBE0 edges for the vibrating glass. The channel is two mirrored halves, whose backs are capped with hydrogen and face each other across a gap.", "check_against_measurements": {"summary": "Barriers for holes were compared with 18 photoemission values from three groups, mostly of simple oxides on GaN. A change of insulator within one group's values was 0.63 eV off, against 1.03 eV for predicting no change, but among the metal oxides alone it was hardly better than predicting no change. Barriers for electrons failed the same check (1.6 eV off, no better than no change), and oxynitrides, the interface's own dipole and the other properties are unchecked.", "properties": {"barrier for holes": {"bar": "missed, with an error in a change of 0.63 eV, where 0.5 was allowed and predicting no change gives 1.03", "least_change_taken_as_resolved": "0.65 eV"}}, "failed": {"barrier for electrons": "an error in a change of 1.63 eV, against a bar of 0.50 and 1.60 for predicting no change"}}, "caveats": ["The hybrid's gaps of these glasses can miss those of real films by about 2 eV either way. Silica's is 9.9 eV against a measured 8.9 (Afanas'ev and Stesmans, 2000), and MgO's barriers on GaN are 2.3 eV for holes and 0.1 for electrons, against a measured 1.2 and 2.8 (Supardan and colleagues, 2019)."], "caution": "Some of these results are doubtful; see the notes after them.", "quench_ps": 13.8, "barriers_ev": {"electrons": 1.626, "holes": 1.256}, "r2scan_gap_at_one_k_point_ev": 2.421, "largest_force_left_ev_angstrom": 0.053, "structure_from_learned_potential": {"lattice_angstrom": [[9.567, 5.524, 0.0], [-9.567, 5.524, 0.0], [0.0, 0.0, 46.32]], "sites_fractional": [["Ga", 0.9958, 0.5015, 0.6053], ["Ga", 0.1653, 0.8405, 0.6049], ["Ga", 0.9978, 0.0037, 0.6039], ["Ga", 0.164, 0.3352, 0.6038], ["Ga", 0.3323, 0.6711, 0.6042], ["Ga", 0.3305, 0.169, 0.6049], ["Ga", 0.4984, 0.5016, 0.6057], ["Ga", 0.6629, 0.8361, 0.6064], ["Ga", 0.4948, 0.0015, 0.6068], ["Ga", 0.6641, 0.3364, 0.6067], ["Ga", 0.8327, 0.6686, 0.6061], ["Ga", 0.8304, 0.1689, 0.6064], ["N", 0.1633, 0.67, 0.5921], ["N", 0.3322, 0.0036, 0.5912], ["N", 0.1652, 0.1694, 0.5906], ["N", 0.3319, 0.5036, 0.5914], ["N", 0.4977, 0.8373, 0.5915], ["N", 0.4985, 0.335, 0.5918], ["N", 0.6656, 0.6697, 0.5928], ["N", 0.8298, 0.0024, 0.5918], ["N", 0.663, 0.1683, 0.5929], ["N", 0.8299, 0.5007, 0.5918], ["N", 0.9973, 0.836, 0.5913], ["N", 0.9965, 0.3353, 0.5917], ["Ga", 0.1659, 0.6669, 0.5497], ["Ga", 0.3337, 0.0005, 0.5495], ["Ga", 0.1669, 0.1668, 0.549], ["Ga", 0.3334, 0.5004, 0.5494], ["Ga", 0.5001, 0.8343, 0.5496], ["Ga", 0.5002, 0.3335, 0.5498], ["Ga", 0.6667, 0.6672, 0.5502], ["Ga", 0.8326, 0.0001, 0.5497], ["Ga", 0.6661, 0.1668, 0.5504], ["Ga", 0.8326, 0.4998, 0.5498], ["Ga", 0.9996, 0.8333, 0.5494], ["Ga", 0.999, 0.3331, 0.5496], ["N", 0.0, 0.5, 0.5358], ["N", 0.1667, 0.8333, 0.5358], ["N", 0.0, 0.0, 0.5358], ["N", 0.1667, 0.3333, 0.5358], ["N", 0.3333, 0.6667, 0.5358], ["N", 0.3333, 0.1667, 0.5358], ["N", 0.5, 0.5, 0.5358], ["N", 0.6667, 0.8333, 0.5358], ["N", 0.5, 0.0, 0.5358], ["N", 0.6667, 0.3333, 0.5358], ["N", 0.8333, 0.6667, 0.5358], ["N", 0.8333, 0.1667, 0.5358], ["Ga", 0.0, 0.5, 0.4936], ["Ga", 0.1667, 0.8333, 0.4936], ["Ga", 0.0, 0.0, 0.4936], ["Ga", 0.1667, 0.3333, 0.4936], ["Ga", 0.3333, 0.6667, 0.4936], ["Ga", 0.3333, 0.1667, 0.4936], ["Ga", 0.5, 0.5, 0.4936], ["Ga", 0.6667, 0.8333, 0.4936], ["Ga", 0.5, 0.0, 0.4936], ["Ga", 0.6667, 0.3333, 0.4936], ["Ga", 0.8333, 0.6667, 0.4936], ["Ga", 0.8333, 0.1667, 0.4936], ["N", 0.1667, 0.6667, 0.4798], ["N", 0.3333, 1.0, 0.4798], ["N", 0.1667, 0.1667, 0.4798], ["N", 0.3333, 0.5, 0.4798], ["N", 0.5, 0.8333, 0.4798], ["N", 0.5, 0.3333, 0.4798], ["N", 0.6667, 0.6667, 0.4798], ["N", 0.8333, 1.0, 0.4798], ["N", 0.6667, 0.1667, 0.4798], ["N", 0.8333, 0.5, 0.4798], ["N", 0.0, 0.8333, 0.4798], ["N", 1.0, 0.3333, 0.4798], ["Ga", 0.1667, 0.6667, 0.4375], ["Ga", 0.3333, 1.0, 0.4375], ["Ga", 0.1667, 0.1667, 0.4375], ["Ga", 0.3333, 0.5, 0.4375], ["Ga", 0.5, 0.8333, 0.4375], ["Ga", 0.5, 0.3333, 0.4375], ["Ga", 0.6667, 0.6667, 0.4375], ["Ga", 0.8333, 1.0, 0.4375], ["Ga", 0.6667, 0.1667, 0.4375], ["Ga", 0.8333, 0.5, 0.4375], ["Ga", 0.0, 0.8333, 0.4375], ["Ga", 1.0, 0.3333, 0.4375], ["N", 0.0, 0.5, 0.4237], ["N", 0.1667, 0.8333, 0.4237], ["N", 0.0, 0.0, 0.4237], ["N", 0.1667, 0.3333, 0.4237], ["N", 0.3333, 0.6667, 0.4237], ["N", 0.3333, 0.1667, 0.4237], ["N", 0.5, 0.5, 0.4237], ["N", 0.6667, 0.8333, 0.4237], ["N", 0.5, 0.0, 0.4237], ["N", 0.6667, 0.3333, 0.4237], ["N", 0.8333, 0.6667, 0.4237], ["N", 0.8333, 0.1667, 0.4237], ["Ga", 0.0, 0.5, 0.3814], ["Ga", 0.1667, 0.8333, 0.3814], ["Ga", 0.0, 0.0, 0.3814], ["Ga", 0.1667, 0.3333, 0.3814], ["Ga", 0.3333, 0.6667, 0.3814], ["Ga", 0.3333, 0.1667, 0.3814], ["Ga", 0.5, 0.5, 0.3814], ["Ga", 0.6667, 0.8333, 0.3814], ["Ga", 0.5, 0.0, 0.3814], ["Ga", 0.6667, 0.3333, 0.3814], ["Ga", 0.8333, 0.6667, 0.3814], ["Ga", 0.8333, 0.1667, 0.3814], ["N", 0.1667, 0.6667, 0.3676], ["N", 0.3333, 1.0, 0.3676], ["N", 0.1667, 0.1667, 0.3676], ["N", 0.3333, 0.5, 0.3676], ["N", 0.5, 0.8333, 0.3676], ["N", 0.5, 0.3333, 0.3676], ["N", 0.6667, 0.6667, 0.3676], ["N", 0.8333, 1.0, 0.3676], ["N", 0.6667, 0.1667, 0.3676], ["N", 0.8333, 0.5, 0.3676], ["N", 0.0, 0.8333, 0.3676], ["N", 1.0, 0.3333, 0.3676], ["H", 0.3333, 1.0, 0.3456], ["H", 0.1667, 0.1667, 0.3456], ["H", 0.3333, 0.5, 0.3456], ["H", 0.5, 0.8333, 0.3456], ["H", 0.6667, 0.6667, 0.3456], ["H", 0.6667, 0.1667, 0.3456], ["H", 0.8333, 0.5, 0.3456], ["H", 0.0, 0.8333, 0.3456], ["H", 1.0, 0.3333, 0.3456], ["Ga", 0.0041, 0.5047, 0.9977], ["Ga", 0.1713, 0.8358, 0.9999], ["Ga", 0.0034, 0.0032, 0.0009], ["Ga", 0.1717, 0.3328, 0.9984], ["Ga", 0.3328, 0.6652, 0.0018], ["Ga", 0.3392, 0.1691, 0.0032], ["Ga", 0.5033, 0.5047, 0.0017], ["Ga", 0.67, 0.8364, 0.9994], ["Ga", 0.5045, 0.001, 0.0008], ["Ga", 0.6696, 0.3362, 0.9987], ["Ga", 0.8325, 0.6658, 0.9989], ["Ga", 0.8386, 0.1734, 0.9998], ["N", 0.1661, 0.6683, 0.0142], ["N", 0.3376, 0.0001, 0.0147], ["N", 0.1694, 0.1684, 0.0144], ["N", 0.3333, 0.4973, 0.0146], ["N", 0.5022, 0.8332, 0.0137], ["N", 0.5056, 0.3376, 0.0142], ["N", 0.6704, 0.6717, 0.0143], ["N", 0.8373, 0.0055, 0.0138], ["N", 0.6697, 0.1704, 0.0137], ["N", 0.8369, 0.5021, 0.013], ["N", 0.0015, 0.8334, 0.0127], ["N", 0.0076, 0.3389, 0.0122], ["Ga", 0.1657, 0.6664, 0.056], ["Ga", 0.3338, 0.9993, 0.0565], ["Ga", 0.1666, 0.1673, 0.0564], ["Ga", 0.3328, 0.4988, 0.0563], ["Ga", 0.5005, 0.8332, 0.056], ["Ga", 0.5018, 0.3344, 0.0563], ["Ga", 0.6677, 0.6679, 0.0561], ["Ga", 0.8336, 0.0007, 0.0559], ["Ga", 0.6672, 0.1676, 0.0558], ["Ga", 0.8341, 0.5004, 0.0553], ["Ga", 0.0, 0.8329, 0.0555], ["Ga", 0.0016, 0.3347, 0.0552], ["N", 0.0, 0.5, 0.0699], ["N", 0.1667, 0.8333, 0.0699], ["N", 0.0, 0.0, 0.0699], ["N", 0.1667, 0.3333, 0.0699], ["N", 0.3333, 0.6667, 0.0699], ["N", 0.3333, 0.1667, 0.0699], ["N", 0.5, 0.5, 0.0699], ["N", 0.6667, 0.8333, 0.0699], ["N", 0.5, 0.0, 0.0699], ["N", 0.6667, 0.3333, 0.0699], ["N", 0.8333, 0.6667, 0.0699], ["N", 0.8333, 0.1667, 0.0699], ["Ga", 0.0, 0.5, 0.1121], ["Ga", 0.1667, 0.8333, 0.1121], ["Ga", 0.0, 0.0, 0.1121], ["Ga", 0.1667, 0.3333, 0.1121], ["Ga", 0.3333, 0.6667, 0.1121], ["Ga", 0.3333, 0.1667, 0.1121], ["Ga", 0.5, 0.5, 0.1121], ["Ga", 0.6667, 0.8333, 0.1121], ["Ga", 0.5, 0.0, 0.1121], ["Ga", 0.6667, 0.3333, 0.1121], ["Ga", 0.8333, 0.6667, 0.1121], ["Ga", 0.8333, 0.1667, 0.1121], ["N", 0.1667, 0.6667, 0.126], ["N", 0.3333, 1.0, 0.126], ["N", 0.1667, 0.1667, 0.126], ["N", 0.3333, 0.5, 0.126], ["N", 0.5, 0.8333, 0.126], ["N", 0.5, 0.3333, 0.126], ["N", 0.6667, 0.6667, 0.126], ["N", 0.8333, 1.0, 0.126], ["N", 0.6667, 0.1667, 0.126], ["N", 0.8333, 0.5, 0.126], ["N", 0.0, 0.8333, 0.126], ["N", 1.0, 0.3333, 0.126], ["Ga", 0.1667, 0.6667, 0.1682], ["Ga", 0.3333, 1.0, 0.1682], ["Ga", 0.1667, 0.1667, 0.1682], ["Ga", 0.3333, 0.5, 0.1682], ["Ga", 0.5, 0.8333, 0.1682], ["Ga", 0.5, 0.3333, 0.1682], ["Ga", 0.6667, 0.6667, 0.1682], ["Ga", 0.8333, 1.0, 0.1682], ["Ga", 0.6667, 0.1667, 0.1682], ["Ga", 0.8333, 0.5, 0.1682], ["Ga", 0.0, 0.8333, 0.1682], ["Ga", 1.0, 0.3333, 0.1682], ["N", 0.0, 0.5, 0.182], ["N", 0.1667, 0.8333, 0.182], ["N", 0.0, 0.0, 0.182], ["N", 0.1667, 0.3333, 0.182], ["N", 0.3333, 0.6667, 0.182], ["N", 0.3333, 0.1667, 0.182], ["N", 0.5, 0.5, 0.182], ["N", 0.6667, 0.8333, 0.182], ["N", 0.5, 0.0, 0.182], ["N", 0.6667, 0.3333, 0.182], ["N", 0.8333, 0.6667, 0.182], ["N", 0.8333, 0.1667, 0.182], ["Ga", 0.0, 0.5, 0.2243], ["Ga", 0.1667, 0.8333, 0.2243], ["Ga", 0.0, 0.0, 0.2243], ["Ga", 0.1667, 0.3333, 0.2243], ["Ga", 0.3333, 0.6667, 0.2243], ["Ga", 0.3333, 0.1667, 0.2243], ["Ga", 0.5, 0.5, 0.2243], ["Ga", 0.6667, 0.8333, 0.2243], ["Ga", 0.5, 0.0, 0.2243], ["Ga", 0.6667, 0.3333, 0.2243], ["Ga", 0.8333, 0.6667, 0.2243], ["Ga", 0.8333, 0.1667, 0.2243], ["N", 0.1667, 0.6667, 0.2381], ["N", 0.3333, 1.0, 0.2381], ["N", 0.1667, 0.1667, 0.2381], ["N", 0.3333, 0.5, 0.2381], ["N", 0.5, 0.8333, 0.2381], ["N", 0.5, 0.3333, 0.2381], ["N", 0.6667, 0.6667, 0.2381], ["N", 0.8333, 1.0, 0.2381], ["N", 0.6667, 0.1667, 0.2381], ["N", 0.8333, 0.5, 0.2381], ["N", 0.0, 0.8333, 0.2381], ["N", 1.0, 0.3333, 0.2381], ["H", 0.3333, 1.0, 0.2601], ["H", 0.1667, 0.1667, 0.2601], ["H", 0.3333, 0.5, 0.2601], ["H", 0.5, 0.8333, 0.2601], ["H", 0.6667, 0.6667, 0.2601], ["H", 0.6667, 0.1667, 0.2601], ["H", 0.8333, 0.5, 0.2601], ["H", 0.0, 0.8333, 0.2601], ["H", 1.0, 0.3333, 0.2601], ["O", 0.8297, 0.176, 0.6465], ["Sc", 0.8451, 0.6533, 0.8213], ["O", 0.2786, 0.1743, 0.7534], ["Sc", 0.3304, 0.5008, 0.6666], ["O", 0.5493, 0.7571, 0.8744], ["O", 0.9723, 0.7857, 0.8514], ["Sc", 0.8222, 0.5095, 0.6735], ["Sc", 0.3574, 0.01, 0.9407], ["O", 0.8299, 0.3421, 0.6905], ["Sc", 0.6545, 0.1742, 0.6738], ["Sc", 0.9908, 0.8456, 0.669], ["O", 0.8067, 0.6654, 0.959], ["Sc", 0.9088, 0.1665, 0.8824], ["Sc", 0.4979, 0.8455, 0.6713], ["O", 0.5057, 0.5179, 0.962], ["O", 0.1753, 0.5845, 0.8001], ["O", 0.0792, 0.1635, 0.8658], ["Sc", 0.6426, 0.4954, 0.9376], ["Sc", 0.1497, 0.8921, 0.889], ["Sc", 0.537, 0.3666, 0.8265], ["O", 0.3117, 0.1604, 0.6448], ["O", 0.4442, 0.5659, 0.7518], ["O", 0.3019, 0.3181, 0.6889], ["Al", 0.2419, 0.0745, 0.7856], ["O", 0.4406, 0.4243, 0.9081], ["Sc", 0.3089, 0.5378, 0.8219], ["O", 0.8054, 0.9814, 0.9096], ["O", 0.3812, 0.204, 0.8065], ["O", 0.6534, 0.858, 0.6454], ["Sc", 0.6947, 0.2842, 0.8722], ["O", 0.6618, 0.3455, 0.6471], ["Sc", 0.5329, 0.5547, 0.8759], ["O", 0.3299, 0.1517, 0.9638], ["Al", 0.0625, 0.5171, 0.875], ["O", 0.4476, 0.9138, 0.8475], ["O", 0.7385, 0.7564, 0.7448], ["O", 0.2357, 0.3617, 0.7982], ["O", 0.9286, 0.3122, 0.7985], ["O", 0.331, 0.6755, 0.6448], ["O", 0.0174, 0.6922, 0.6933], ["O", 0.4783, 0.4842, 0.6449], ["O", 0.1744, 0.3527, 0.7433], ["O", 0.9391, 0.4898, 0.8469], ["O", 0.6802, 0.3591, 0.9588], ["O", 0.2258, 0.5826, 0.8565], ["Sc", 0.364, 0.7557, 0.8796], ["Sc", 0.1588, 0.7428, 0.7801], ["Al", 0.7635, 0.1998, 0.8157], ["O", 0.2944, 0.8569, 0.6923], ["Sc", 0.8421, 0.3559, 0.9334], ["O", 0.0224, 0.0129, 0.9602], ["Sc", 0.9294, 0.8864, 0.7621], ["O", 0.4735, 0.1602, 0.6875], ["Al", 0.1598, 0.1704, 0.6628], ["O", 0.2684, 0.9359, 0.7975], ["O", 0.8281, 0.84, 0.6892], ["O", 0.7896, 0.1789, 0.853], ["O", 0.9741, 0.8347, 0.908], ["O", 0.9817, 0.0771, 0.7484], ["O", 0.4843, 0.2267, 0.8652], ["O", 0.6919, 0.5451, 0.8522], ["Sc", 0.0113, 0.9879, 0.84], ["Sc", 0.2808, 0.5591, 0.73], ["O", 0.2306, 0.0966, 0.9128], ["O", 0.7121, 0.6899, 0.903], ["Sc", 0.8562, 0.8489, 0.9396], ["O", 0.8159, 0.7861, 0.7989], ["O", 0.0739, 0.0451, 0.7982], ["O", 0.3175, 0.8809, 0.9061], ["O", 0.0045, 0.0161, 0.6439], ["Al", 0.7285, 0.8429, 0.8849], ["O", 0.8062, 0.9288, 0.8526], ["Sc", 0.3942, 0.0528, 0.8335], ["O", 0.6553, 0.5049, 0.6945], ["Sc", 0.1623, 0.676, 0.6653], ["O", 0.304, 0.6289, 0.9635], ["O", 0.8337, 0.1957, 0.9599], ["O", 0.8596, 0.6715, 0.6452], ["Sc", 0.4895, 0.3389, 0.6729], ["O", 0.2194, 0.0277, 0.855], ["O", 0.6994, 0.8706, 0.9602], ["Al", 0.1853, 0.1473, 0.9466], ["O", 0.161, 0.3265, 0.6438], ["O", 0.4745, 0.9996, 0.647], ["O", 0.5152, 0.0072, 0.9602], ["O", 0.2113, 0.6925, 0.7415], ["O", 0.6825, 0.0326, 0.8017], ["Sc", 0.6096, 0.8926, 0.8312], ["O", 0.1656, 0.0276, 0.6882], ["Sc", 0.6554, 0.6801, 0.7069], ["Sc", 0.3753, 0.3732, 0.7698], ["Sc", 0.2953, 0.2269, 0.8757], ["O", 0.173, 0.8561, 0.6451], ["O", 0.2029, 0.841, 0.96], ["O", 0.659, 0.2753, 0.8238], ["Sc", 0.8691, 0.6458, 0.8862], ["O", 0.1714, 0.5133, 0.6901], ["O", 0.984, 0.3659, 0.8972], ["O", 0.9564, 0.6093, 0.7937], ["Sc", 0.3409, 0.4969, 0.9388], ["O", 0.4996, 0.7033, 0.8118], ["O", 0.1937, 0.3088, 0.957], ["O", 0.0681, 0.6594, 0.8949], ["O", 0.9988, 0.5044, 0.6458], ["O", 0.0872, 0.8467, 0.7486], ["O", 0.2913, 0.6069, 0.9107], ["Sc", 0.1792, 0.6687, 0.937], ["O", 0.7082, 0.1757, 0.9079], ["O", 0.0178, 0.1717, 0.6873], ["O", 0.5705, 0.4855, 0.7911], ["O", 0.3926, 0.4185, 0.8488], ["O", 0.4613, 0.6634, 0.6956], ["O", 0.6585, 0.0053, 0.6908], ["Al", 0.9971, 0.4889, 0.8108], ["Sc", 0.149, 0.1733, 0.7212], ["Sc", 0.8225, 0.0048, 0.6712], ["O", 0.7599, 0.45, 0.9042], ["Sc", 0.0536, 0.2368, 0.7781], ["O", 0.0047, 0.514, 0.9572], ["Sc", 0.9927, 0.3374, 0.6725], ["Al", 0.3193, 0.0146, 0.6699], ["Sc", 0.6905, 0.0329, 0.9393], ["Sc", 0.6124, 0.6751, 0.7796], ["Al", 0.1545, 0.7893, 0.7196]]}, "structure_after_r2scan": {"lattice_angstrom": [[9.567, 5.524, 0.0], [-9.567, 5.524, 0.0], [0.0, 0.0, 46.32]], "sites_fractional": [["Ga", 0.9952, 0.4988, 0.6055], ["Ga", 0.165, 0.8381, 0.6052], ["Ga", 0.9972, 0.0009, 0.604], ["Ga", 0.1632, 0.3323, 0.604], ["Ga", 0.3317, 0.6686, 0.6043], ["Ga", 0.3298, 0.1664, 0.6049], ["Ga", 0.498, 0.499, 0.6057], ["Ga", 0.6622, 0.8336, 0.6064], ["Ga", 0.4941, 0.9989, 0.6069], ["Ga", 0.6634, 0.3338, 0.6067], ["Ga", 0.8329, 0.6661, 0.6062], ["Ga", 0.8297, 0.1662, 0.6064], ["N", 0.1628, 0.6679, 0.5923], ["N", 0.3318, 0.0014, 0.5914], ["N", 0.1645, 0.1669, 0.5908], ["N", 0.3312, 0.5011, 0.5916], ["N", 0.4972, 0.8352, 0.5917], ["N", 0.4979, 0.3326, 0.5918], ["N", 0.6655, 0.6675, 0.5929], ["N", 0.8295, 0.0002, 0.5919], ["N", 0.6624, 0.1659, 0.593], ["N", 0.8295, 0.4982, 0.5919], ["N", 0.9974, 0.8338, 0.5914], ["N", 0.9959, 0.3329, 0.5918], ["Ga", 0.166, 0.6669, 0.5498], ["Ga", 0.3336, 0.0002, 0.5496], ["Ga", 0.1667, 0.1666, 0.5491], ["Ga", 0.3334, 0.5002, 0.5495], ["Ga", 0.5001, 0.8343, 0.5498], ["Ga", 0.5001, 0.3332, 0.5498], ["Ga", 0.6669, 0.6671, 0.5503], ["Ga", 0.8326, 0.0002, 0.5499], ["Ga", 0.6659, 0.1666, 0.5505], ["Ga", 0.8325, 0.4996, 0.5499], ["Ga", 0.9996, 0.8331, 0.5496], ["Ga", 0.999, 0.3331, 0.5497], ["N", 0.0, 0.5, 0.5358], ["N", 0.1667, 0.8333, 0.5358], ["N", 0.0, 0.0, 0.5358], ["N", 0.1667, 0.3333, 0.5358], ["N", 0.3333, 0.6667, 0.5358], ["N", 0.3333, 0.1667, 0.5358], ["N", 0.5, 0.5, 0.5358], ["N", 0.6667, 0.8333, 0.5358], ["N", 0.5, 0.0, 0.5358], ["N", 0.6667, 0.3333, 0.5358], ["N", 0.8333, 0.6667, 0.5358], ["N", 0.8333, 0.1667, 0.5358], ["Ga", 0.0, 0.5, 0.4936], ["Ga", 0.1667, 0.8333, 0.4936], ["Ga", 0.0, 0.0, 0.4936], ["Ga", 0.1667, 0.3333, 0.4936], ["Ga", 0.3333, 0.6667, 0.4936], ["Ga", 0.3333, 0.1667, 0.4936], ["Ga", 0.5, 0.5, 0.4936], ["Ga", 0.6667, 0.8333, 0.4936], ["Ga", 0.5, 0.0, 0.4936], ["Ga", 0.6667, 0.3333, 0.4936], ["Ga", 0.8333, 0.6667, 0.4936], ["Ga", 0.8333, 0.1667, 0.4936], ["N", 0.1667, 0.6667, 0.4798], ["N", 0.3333, 1.0, 0.4798], ["N", 0.1667, 0.1667, 0.4798], ["N", 0.3333, 0.5, 0.4798], ["N", 0.5, 0.8333, 0.4798], ["N", 0.5, 0.3333, 0.4798], ["N", 0.6667, 0.6667, 0.4798], ["N", 0.8333, 1.0, 0.4798], ["N", 0.6667, 0.1667, 0.4798], ["N", 0.8333, 0.5, 0.4798], ["N", 0.0, 0.8333, 0.4798], ["N", 1.0, 0.3333, 0.4798], ["Ga", 0.1667, 0.6667, 0.4375], ["Ga", 0.3333, 1.0, 0.4375], ["Ga", 0.1667, 0.1667, 0.4375], ["Ga", 0.3333, 0.5, 0.4375], ["Ga", 0.5, 0.8333, 0.4375], ["Ga", 0.5, 0.3333, 0.4375], ["Ga", 0.6667, 0.6667, 0.4375], ["Ga", 0.8333, 1.0, 0.4375], ["Ga", 0.6667, 0.1667, 0.4375], ["Ga", 0.8333, 0.5, 0.4375], ["Ga", 0.0, 0.8333, 0.4375], ["Ga", 1.0, 0.3333, 0.4375], ["N", 0.0, 0.5, 0.4237], ["N", 0.1667, 0.8333, 0.4237], ["N", 0.0, 0.0, 0.4237], ["N", 0.1667, 0.3333, 0.4237], ["N", 0.3333, 0.6667, 0.4237], ["N", 0.3333, 0.1667, 0.4237], ["N", 0.5, 0.5, 0.4237], ["N", 0.6667, 0.8333, 0.4237], ["N", 0.5, 0.0, 0.4237], ["N", 0.6667, 0.3333, 0.4237], ["N", 0.8333, 0.6667, 0.4237], ["N", 0.8333, 0.1667, 0.4237], ["Ga", 0.0, 0.5, 0.3814], ["Ga", 0.1667, 0.8333, 0.3814], ["Ga", 0.0, 0.0, 0.3814], ["Ga", 0.1667, 0.3333, 0.3814], ["Ga", 0.3333, 0.6667, 0.3814], ["Ga", 0.3333, 0.1667, 0.3814], ["Ga", 0.5, 0.5, 0.3814], ["Ga", 0.6667, 0.8333, 0.3814], ["Ga", 0.5, 0.0, 0.3814], ["Ga", 0.6667, 0.3333, 0.3814], ["Ga", 0.8333, 0.6667, 0.3814], ["Ga", 0.8333, 0.1667, 0.3814], ["N", 0.1667, 0.6667, 0.3676], ["N", 0.3333, 1.0, 0.3676], ["N", 0.1667, 0.1667, 0.3676], ["N", 0.3333, 0.5, 0.3676], ["N", 0.5, 0.8333, 0.3676], ["N", 0.5, 0.3333, 0.3676], ["N", 0.6667, 0.6667, 0.3676], ["N", 0.8333, 1.0, 0.3676], ["N", 0.6667, 0.1667, 0.3676], ["N", 0.8333, 0.5, 0.3676], ["N", 0.0, 0.8333, 0.3676], ["N", 1.0, 0.3333, 0.3676], ["H", 0.3333, 1.0, 0.3456], ["H", 0.1667, 0.1667, 0.3456], ["H", 0.3333, 0.5, 0.3456], ["H", 0.5, 0.8333, 0.3456], ["H", 0.6667, 0.6667, 0.3456], ["H", 0.6667, 0.1667, 0.3456], ["H", 0.8333, 0.5, 0.3456], ["H", 0.0, 0.8333, 0.3456], ["H", 1.0, 0.3333, 0.3456], ["Ga", 0.0038, 0.5013, 0.9978], ["Ga", 0.1713, 0.8327, 0.9999], ["Ga", 0.0035, 0.0005, 0.0009], ["Ga", 0.1719, 0.3297, 0.9984], ["Ga", 0.3331, 0.6621, 0.0018], ["Ga", 0.3395, 0.1662, 0.0032], ["Ga", 0.5036, 0.502, 0.0016], ["Ga", 0.6702, 0.8336, 0.9997], ["Ga", 0.5043, 0.9985, 0.0007], ["Ga", 0.6701, 0.3335, 0.999], ["Ga", 0.8322, 0.6626, 0.9991], ["Ga", 0.838, 0.1699, 0.9998], ["N", 0.1664, 0.6653, 0.0142], ["N", 0.3376, 0.9973, 0.0148], ["N", 0.1697, 0.1657, 0.0144], ["N", 0.3336, 0.4943, 0.0146], ["N", 0.5022, 0.8308, 0.0138], ["N", 0.5058, 0.335, 0.0142], ["N", 0.6705, 0.6689, 0.0144], ["N", 0.8378, 0.0031, 0.0138], ["N", 0.6699, 0.1676, 0.0138], ["N", 0.8373, 0.4996, 0.0132], ["N", 0.0017, 0.831, 0.0127], ["N", 0.0074, 0.3357, 0.0122], ["Ga", 0.1658, 0.6661, 0.0559], ["Ga", 0.3338, 0.9989, 0.0565], ["Ga", 0.1666, 0.1671, 0.0563], ["Ga", 0.3328, 0.4985, 0.0563], ["Ga", 0.5005, 0.8331, 0.056], ["Ga", 0.5017, 0.3341, 0.0562], ["Ga", 0.6676, 0.6675, 0.0561], ["Ga", 0.8338, 0.0006, 0.0559], ["Ga", 0.6671, 0.1673, 0.0558], ["Ga", 0.8342, 0.5002, 0.0554], ["Ga", 1.0, 0.8325, 0.0555], ["Ga", 0.0016, 0.3343, 0.0551], ["N", 0.0, 0.5, 0.0699], ["N", 0.1667, 0.8333, 0.0699], ["N", 0.0, 0.0, 0.0699], ["N", 0.1667, 0.3333, 0.0699], ["N", 0.3333, 0.6667, 0.0699], ["N", 0.3333, 0.1667, 0.0699], ["N", 0.5, 0.5, 0.0699], ["N", 0.6667, 0.8333, 0.0699], ["N", 0.5, 0.0, 0.0699], ["N", 0.6667, 0.3333, 0.0699], ["N", 0.8333, 0.6667, 0.0699], ["N", 0.8333, 0.1667, 0.0699], ["Ga", 0.0, 0.5, 0.1121], ["Ga", 0.1667, 0.8333, 0.1121], ["Ga", 0.0, 0.0, 0.1121], ["Ga", 0.1667, 0.3333, 0.1121], ["Ga", 0.3333, 0.6667, 0.1121], ["Ga", 0.3333, 0.1667, 0.1121], ["Ga", 0.5, 0.5, 0.1121], ["Ga", 0.6667, 0.8333, 0.1121], ["Ga", 0.5, 0.0, 0.1121], ["Ga", 0.6667, 0.3333, 0.1121], ["Ga", 0.8333, 0.6667, 0.1121], ["Ga", 0.8333, 0.1667, 0.1121], ["N", 0.1667, 0.6667, 0.126], ["N", 0.3333, 1.0, 0.126], ["N", 0.1667, 0.1667, 0.126], ["N", 0.3333, 0.5, 0.126], ["N", 0.5, 0.8333, 0.126], ["N", 0.5, 0.3333, 0.126], ["N", 0.6667, 0.6667, 0.126], ["N", 0.8333, 1.0, 0.126], ["N", 0.6667, 0.1667, 0.126], ["N", 0.8333, 0.5, 0.126], ["N", 0.0, 0.8333, 0.126], ["N", 1.0, 0.3333, 0.126], ["Ga", 0.1667, 0.6667, 0.1682], ["Ga", 0.3333, 1.0, 0.1682], ["Ga", 0.1667, 0.1667, 0.1682], ["Ga", 0.3333, 0.5, 0.1682], ["Ga", 0.5, 0.8333, 0.1682], ["Ga", 0.5, 0.3333, 0.1682], ["Ga", 0.6667, 0.6667, 0.1682], ["Ga", 0.8333, 1.0, 0.1682], ["Ga", 0.6667, 0.1667, 0.1682], ["Ga", 0.8333, 0.5, 0.1682], ["Ga", 0.0, 0.8333, 0.1682], ["Ga", 1.0, 0.3333, 0.1682], ["N", 0.0, 0.5, 0.182], ["N", 0.1667, 0.8333, 0.182], ["N", 0.0, 0.0, 0.182], ["N", 0.1667, 0.3333, 0.182], ["N", 0.3333, 0.6667, 0.182], ["N", 0.3333, 0.1667, 0.182], ["N", 0.5, 0.5, 0.182], ["N", 0.6667, 0.8333, 0.182], ["N", 0.5, 0.0, 0.182], ["N", 0.6667, 0.3333, 0.182], ["N", 0.8333, 0.6667, 0.182], ["N", 0.8333, 0.1667, 0.182], ["Ga", 0.0, 0.5, 0.2243], ["Ga", 0.1667, 0.8333, 0.2243], ["Ga", 0.0, 0.0, 0.2243], ["Ga", 0.1667, 0.3333, 0.2243], ["Ga", 0.3333, 0.6667, 0.2243], ["Ga", 0.3333, 0.1667, 0.2243], ["Ga", 0.5, 0.5, 0.2243], ["Ga", 0.6667, 0.8333, 0.2243], ["Ga", 0.5, 0.0, 0.2243], ["Ga", 0.6667, 0.3333, 0.2243], ["Ga", 0.8333, 0.6667, 0.2243], ["Ga", 0.8333, 0.1667, 0.2243], ["N", 0.1667, 0.6667, 0.2381], ["N", 0.3333, 1.0, 0.2381], ["N", 0.1667, 0.1667, 0.2381], ["N", 0.3333, 0.5, 0.2381], ["N", 0.5, 0.8333, 0.2381], ["N", 0.5, 0.3333, 0.2381], ["N", 0.6667, 0.6667, 0.2381], ["N", 0.8333, 1.0, 0.2381], ["N", 0.6667, 0.1667, 0.2381], ["N", 0.8333, 0.5, 0.2381], ["N", 0.0, 0.8333, 0.2381], ["N", 1.0, 0.3333, 0.2381], ["H", 0.3333, 1.0, 0.2601], ["H", 0.1667, 0.1667, 0.2601], ["H", 0.3333, 0.5, 0.2601], ["H", 0.5, 0.8333, 0.2601], ["H", 0.6667, 0.6667, 0.2601], ["H", 0.6667, 0.1667, 0.2601], ["H", 0.8333, 0.5, 0.2601], ["H", 0.0, 0.8333, 0.2601], ["H", 1.0, 0.3333, 0.2601], ["O", 0.8274, 0.1694, 0.6465], ["Sc", 0.8439, 0.6365, 0.8215], ["O", 0.274, 0.1605, 0.7538], ["Sc", 0.3287, 0.4941, 0.6663], ["O", 0.5461, 0.7426, 0.8749], ["O", 0.97, 0.7711, 0.8517], ["Sc", 0.8203, 0.503, 0.6737], ["Sc", 0.3543, 0.0018, 0.9404], ["O", 0.8278, 0.3354, 0.6904], ["Sc", 0.6526, 0.167, 0.6738], ["Sc", 0.9899, 0.8393, 0.6693], ["O", 0.8053, 0.659, 0.9593], ["Sc", 0.9066, 0.1522, 0.8828], ["Sc", 0.4955, 0.8388, 0.6715], ["O", 0.5046, 0.5095, 0.9621], ["O", 0.1752, 0.5704, 0.8002], ["O", 0.0756, 0.1476, 0.8664], ["Sc", 0.6422, 0.4882, 0.9376], ["Sc", 0.1458, 0.8783, 0.8891], ["Sc", 0.5352, 0.3512, 0.8264], ["O", 0.31, 0.155, 0.6448], ["O", 0.4472, 0.5535, 0.751], ["O", 0.3002, 0.3122, 0.6887], ["Al", 0.2389, 0.0598, 0.7857], ["O", 0.4381, 0.414, 0.9083], ["Sc", 0.3081, 0.5223, 0.8221], ["O", 0.8007, 0.9678, 0.9097], ["O", 0.3791, 0.1878, 0.8066], ["O", 0.6511, 0.8521, 0.6455], ["Sc", 0.6924, 0.2708, 0.8723], ["O", 0.66, 0.3392, 0.6471], ["Sc", 0.5312, 0.5411, 0.8757], ["O", 0.3285, 0.144, 0.9639], ["Al", 0.0607, 0.5035, 0.8752], ["O", 0.446, 0.8998, 0.8478], ["O", 0.7392, 0.7469, 0.7452], ["O", 0.2371, 0.3479, 0.7981], ["O", 0.9295, 0.2976, 0.7995], ["O", 0.3294, 0.6695, 0.6448], ["O", 0.0171, 0.6855, 0.6937], ["O", 0.4765, 0.4781, 0.6447], ["O", 0.1754, 0.343, 0.7433], ["O", 0.9392, 0.4766, 0.847], ["O", 0.6806, 0.3533, 0.9591], ["O", 0.2241, 0.5669, 0.8569], ["Sc", 0.3605, 0.7429, 0.8796], ["Sc", 0.1578, 0.7283, 0.7802], ["Al", 0.7626, 0.1852, 0.8162], ["O", 0.2939, 0.8503, 0.6926], ["Sc", 0.8402, 0.3458, 0.9336], ["O", 0.0218, 0.0069, 0.9602], ["Sc", 0.9289, 0.8752, 0.7626], ["O", 0.4714, 0.1535, 0.6875], ["Al", 0.1585, 0.1645, 0.6627], ["O", 0.263, 0.9203, 0.7983], ["O", 0.8246, 0.8315, 0.6892], ["O", 0.7869, 0.1644, 0.8535], ["O", 0.9711, 0.8231, 0.9082], ["O", 0.982, 0.0665, 0.7485], ["O", 0.4812, 0.2115, 0.8651], ["O", 0.6905, 0.5294, 0.8525], ["Sc", 0.0082, 0.9721, 0.8401], ["Sc", 0.2818, 0.5489, 0.7296], ["O", 0.2293, 0.0859, 0.9131], ["O", 0.7092, 0.6758, 0.9032], ["Sc", 0.8557, 0.8417, 0.9397], ["O", 0.8152, 0.77, 0.7993], ["O", 0.0714, 0.0314, 0.7985], ["O", 0.314, 0.8686, 0.9064], ["O", 0.0033, 0.0095, 0.6441], ["Al", 0.725, 0.8287, 0.8853], ["O", 0.8032, 0.9128, 0.853], ["Sc", 0.3905, 0.0372, 0.8337], ["O", 0.6535, 0.4984, 0.6943], ["Sc", 0.1606, 0.6684, 0.6655], ["O", 0.3046, 0.6227, 0.9636], ["O", 0.8298, 0.1856, 0.96], ["O", 0.8617, 0.6663, 0.6451], ["Sc", 0.4877, 0.3323, 0.6727], ["O", 0.2158, 0.0138, 0.8553], ["O", 0.6981, 0.863, 0.9606], ["Al", 0.1851, 0.1403, 0.9465], ["O", 0.1584, 0.3197, 0.6439], ["O", 0.4725, 0.9936, 0.6471], ["O", 0.5127, 0.0009, 0.9603], ["O", 0.2124, 0.6828, 0.7414], ["O", 0.6835, 0.0179, 0.8024], ["Sc", 0.6083, 0.8774, 0.8317], ["O", 0.1645, 0.0218, 0.6882], ["Sc", 0.6519, 0.6716, 0.7074], ["Sc", 0.3762, 0.3602, 0.7693], ["Sc", 0.2927, 0.2131, 0.8755], ["O", 0.173, 0.8506, 0.6454], ["O", 0.2014, 0.8336, 0.9602], ["O", 0.6596, 0.2625, 0.8242], ["Sc", 0.8668, 0.6327, 0.8863], ["O", 0.1697, 0.5059, 0.6901], ["O", 0.9811, 0.3527, 0.8975], ["O", 0.9562, 0.594, 0.7938], ["Sc", 0.3403, 0.489, 0.9386], ["O", 0.4997, 0.6875, 0.8123], ["O", 0.1942, 0.302, 0.9572], ["O", 0.0657, 0.6463, 0.895], ["O", 0.998, 0.4983, 0.6459], ["O", 0.0881, 0.8362, 0.7492], ["O", 0.2882, 0.5971, 0.9109], ["Sc", 0.1788, 0.661, 0.9372], ["O", 0.7046, 0.1642, 0.9082], ["O", 0.016, 0.1645, 0.6874], ["O", 0.5682, 0.4705, 0.7912], ["O", 0.3909, 0.4027, 0.8489], ["O", 0.4583, 0.6557, 0.6958], ["O", 0.6567, 0.9984, 0.6909], ["Al", 0.9974, 0.4748, 0.811], ["Sc", 0.1472, 0.1641, 0.721], ["Sc", 0.8201, 0.997, 0.6713], ["O", 0.758, 0.4378, 0.9044], ["Sc", 0.0544, 0.2254, 0.7779], ["O", 0.0034, 0.5058, 0.9573], ["Sc", 0.9907, 0.33, 0.6726], ["Al", 0.3183, 0.0075, 0.6698], ["Sc", 0.6859, 0.022, 0.9393], ["Sc", 0.6119, 0.6612, 0.7797], ["Al", 0.1552, 0.7803, 0.72]]}, "definitions": "The barrier for holes is the channel's valence edge less the insulator's, and that for electrons is the insulator's conduction edge less the channel's. By our own rule, the glass's valence edge passes over one filled level for every 20 anions, which in oxides usually puts it 0.2 to 0.7 eV under the highest, and with nitrogen can put it further. Its conduction edge passes over up to as many empty levels that are spread over fewer than ten atoms.", "notes_on_the_results": {"known_limit": "Against 12 measured cases on GaN and SiC, ten of this method's conduction edges were within about 0.8 eV, as often high as low. MgO's was about 3 eV too low, and that of an oxide of Al and Ti 1.5 eV too high. So a change in the barrier for electrons between insulators was no better than predicting none. "}, "run_times": ["r²SCAN and HSE06 on the channel's crystal (4 atoms): 11 s on 16 vCPUs (Intel Xeon).", "melt, quench and vibrations of the glass with PET-MAD, 6 runs (110 atoms): 2,242 to 2,596 s each on 4 vCPUs (AMD EPYC).", "r²SCAN relaxation of the glass in the DFT code, 6 runs (110 atoms): 73 to 520 s each on 16 vCPUs (AMD EPYC, Intel Xeon).", "levels of the glass in the DFT code, once with HSE06 and twice with dielectric-dependent PBE0, 6 runs (110 atoms): 226 to 497 s each on 16 vCPUs (AMD EPYC, Intel Xeon).", "melt and quench of the insulator on the channel with PET-MAD, 10 runs (292 atoms): 612 to 1,667 s each on 16 vCPUs (AMD EPYC, Intel Xeon).", "r²SCAN relaxation of the stack in the DFT code, 10 runs (382 atoms): 312 to 623 s each on 16 vCPUs (AMD EPYC, Intel Xeon)."]}